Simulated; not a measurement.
{"formula": "BaCuTeF", "space_group": "P4/nmm", "property": "a calculation that gave no result", "of": "the paramagnet's gap, local moments and mass enhancement, from its d electrons' repulsion", "method": {"name": "DFT+DMFT, starting from the crystal as relaxed in r²SCAN", "program": "Quantum ESPRESSO 7.5", "settings": {"double_counting": "following", "kelvin": 600, "anion_u": true}, "in_general": "Dynamical mean-field theory solves open d shells' density–density repulsion by quantum Monte Carlo, without magnetic order, spin–orbit coupling or correlations between atoms. It starts from DFT, with a fixed U lowering anions' p levels. U is from linear response (±0.5 eV), and J 70% of the atom's. Gaps are mostly within 1 eV of measurement (Fe₂O₃'s is nearly doubled), γ within about threefold. Some Mott insulators stay metallic. Its bands are r²SCAN's, or PBEsol's if that loop fails, lets a d count run away or loses a high spin. In our tests its gaps on r²SCAN's and PBEsol's bands differed by up to about 0.8 eV, either way. On r²SCAN's its γ was lower in 9 of 10 metals, typically by 15%, and so further below measurement in 8. On r²SCAN's bands over a third of the high-spin oxides of Mn, Fe and Co didn't settle, and so got no values. On PBEsol's, the fluoride MnF₂'s gap is 2 to 4 eV too narrow. Quantum ESPRESSO gives the bands and U. TRIQS gives the orbitals and lattice sums, and w2dynamics the Monte Carlo, which TRIQS repeats. Our own scripts run the loop, fit the self-energy, and derive gaps, masses and γ."}, "notes": ["Its times may leave out other runs that it had begun."], "structure": {"origin_choice": 2, "cell": {"a": 4.422, "c": 9.415}, "sites": [["Ba", "2c", 0.25, 0.25, 0.3433], ["Cu", "2a", 0.75, 0.25, 0], ["Te", "2c", 0.25, 0.25, 0.8401], ["F", "2b", 0.75, 0.25, 0.5]], "relaxed_in": "r²SCAN", "starting_structure": "a calculated one from the Materials Project"}, "notes_on_the_results": {"notes": ["In PBEsol without spin, the d shell of Cu has under 0.25 states in the nearest 1.5 eV of the filled bands or of the empty ones. That is this method's cut-off, so it finds no open shell to correlate."]}, "run_times": {"this_calculation": ["Quantum ESPRESSO, PBEsol ground state with its orbital projections (8 atoms): 23 s on 16 vCPUs (AMD EPYC)."]}}